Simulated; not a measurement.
{"formula": "MnPtAsO6", "space_group": "C2/c", "property": "lattice thermal conductivity", "of": {"temperature_K": 600}, "method": {"name": "the phonons' Boltzmann equation with three-phonon, four-phonon and isotope scattering but none by electrons or spins, and wave-like tunnelling between branches, on forces from r²SCAN+U", "program": "The DFT code, phono3py 4.13 and FourPhonon 1.3, with our own scripts for the force constants", "known_error": "In our test of r²SCAN near 300 K on 44 crystals that are bonded in three dimensions, it lay typically 13% above single crystals' measured values and 50% above polycrystals', and one in ten was off by a factor of 2. None of those was a metal or a magnet, or held hydrogen."}, "notes": ["The crystal is taken as perfectly ordered, and any mixing of its elements on one kind of site, as in a solid solution, would usually lower the conductivity, and greatly if their masses differ widely.", "The conductivity is a mean over directions, for the perfect lattice as it is at 0 K, whether or not that survives to this temperature.", "The force constants were fitted to the forces in 78 randomly displaced supercells, without the long-range forces of Born charges, which need a gap.", "The forces are those of the ferromagnetic state that was calculated, at 0 K. Heat that the spins carry is left out, and so is their scattering of phonons. That scattering would lower the lattice's part, above all where the spins are disordered.", "The strongest bonds set the cubic forces' share, which says little of a loosely held atom.", "The carriers' medians are weighted by the heat that each mode carries, and that of the free path needn't be the product of the other two. These medians follow whichever modes still carry the heat, so more scattering can raise them.", "The carriers' speed along a direction is only its part that way, and the figures that name no direction are of the mean.", "Branches are counted from the lowest at each wavevector.", "The phonons' mesh has 350 wavevectors, and a listed mode's share of the heat is that of all its equivalent wavevectors together. The modes nearest Γ also stand for the longer waves that the mesh misses, so their shares, and those of the lowest frequencies, depend on the mesh.", "Tunnelling between branches is in the conductivity, and is left out of the shares of the heat and of the medians.", "The heat capacity and the diffusivity too are the vibrations' alone.", "The supercells' electrons are smeared by 0.2 eV, which weakens any anomaly that comes from the Fermi surface.", "Wavevectors q are in the reciprocal axes of the conventional cell.", "The values leave out spin–orbit coupling.", "The remaining notes are on the crystal's structure and ground state.", "r²SCAN+U can choose the wrong magnetic order, or give one to a crystal that really has none.", "With a U, an order of the d orbitals can distort a crystal far more than it really does."], "caution": "Some of these results are doubtful; see the notes after them.", "values": {"conductivity_W_per_m_K": 5.9, "conductivity_by_axis_W_per_m_K": {"a": 7.5, "b": 7.3, "c": 2.8}, "isotopically_pure_conductivity_W_per_m_K": 5.9, "conductivity_in_100_nm_grains_W_per_m_K": 4.5, "conductivity_by_axis_within_one_100_nm_grain_W_per_m_K": {"a": 5.7, "b": 5.5, "c": 2.3}, "frequency_below_which_heat_is_carried_in_100_nm_grains_cm-1": {"50%": 92, "90%": 234}, "percent_of_heat_by_the_lowest_three_branches_in_100_nm_grains": 58, "lattice_thermal_diffusivity_mm2_per_s": 1.6, "isochoric_heat_capacity_MJ_per_m3_K": 3.66, "heat_carriers": {"median_free_path_nm": 20, "median_speed_km_per_s": 3.2, "median_lifetime_ps": 5.9, "percent_of_heat_capacity_that_carries_half_the_heat": 0.97}, "heat_carriers_along_the_best_direction": {"median_speed_km_per_s": 2.8, "median_lifetime_ps": 5.5, "percent_of_heat_capacity_that_carries_half_the_heat": 0.58}, "heat_carriers_along_the_worst_direction": {"median_speed_km_per_s": 1.6, "median_lifetime_ps": 6.1, "percent_of_heat_capacity_that_carries_half_the_heat": 0.46}, "frequency_below_which_heat_is_carried_cm-1": {"50%": 80, "90%": 189}, "percent_of_heat_by_frequency_cm-1": {"0 to 50": 23, "50 to 100": 42, "100 to 150": 22, "150 to 200": 4, "200 to 250": 3, "250 to 300": 2, "over 300": 5}, "percent_of_heat_by_branch": {"1": 18, "2": 27, "3": 21, "4": 6, "5": 10, "6": 6, "7 to 54": 12}, "modes_that_carry_the_most_heat": [{"branch": 3, "at": "q = (0, 1/5, 0)", "equivalent_wavevectors": 2, "frequency_cm-1": 54, "speed_km_per_s": 6.7, "lifetime_ps": 20, "percent_of_heat": 3.6}, {"branch": 2, "at": "q = (0, 1/5, 0)", "equivalent_wavevectors": 2, "frequency_cm-1": 31, "speed_km_per_s": 3.8, "lifetime_ps": 58, "percent_of_heat": 3.4}, {"branch": 3, "at": "q = (1/7, 0, 0)", "equivalent_wavevectors": 2, "frequency_cm-1": 63, "speed_km_per_s": 6.5, "lifetime_ps": 15, "percent_of_heat": 3.3}, {"branch": 2, "at": "q = (1/7, 0, 0)", "equivalent_wavevectors": 2, "frequency_cm-1": 35, "speed_km_per_s": 3.8, "lifetime_ps": 40, "percent_of_heat": 2.9}, {"branch": 3, "at": "q = (1/7, 1/5, 0)", "equivalent_wavevectors": 4, "frequency_cm-1": 81, "speed_km_per_s": 6.1, "lifetime_ps": 8.1, "percent_of_heat": 2.4}, {"branch": 2, "at": "q = (1/7, 1/5, 0)", "equivalent_wavevectors": 4, "frequency_cm-1": 49, "speed_km_per_s": 3.9, "lifetime_ps": 20, "percent_of_heat": 2.4}, {"branch": 1, "at": "q = (0, 1/5, 1/5)", "equivalent_wavevectors": 4, "frequency_cm-1": 35, "speed_km_per_s": 3.3, "lifetime_ps": 25, "percent_of_heat": 1.9}, {"branch": 3, "at": "q = (0, 0, 1/5)", "equivalent_wavevectors": 2, "frequency_cm-1": 37, "speed_km_per_s": 4.9, "lifetime_ps": 20, "percent_of_heat": 1.9}], "heat_capacity_weighted_anharmonic_linewidth_percent_of_frequency": 2.2, "cubic_forces_at_classical_thermal_displacements_percent_of_harmonic": 18, "four_phonon_percent_of_heat_carrying_phonons_scattering": 5, "tunnelling_percent_of_conductivity": 8}, "structure": {"cell": {"a": 5.048, "b": 8.452, "c": 8.714, "beta": 93.64}, "sites": [["Mn", "4a", 0, 0, 0], ["Pt", "4e", 0, 0.3307, 0.25], ["As", "4e", 0, 0.6634, 0.25], ["O", "8f", 0.139, 0.49, 0.6341], ["O", "8f", 0.1492, 0.1805, 0.6327], ["O", "8f", 0.1826, 0.1673, 0.1284]], "relaxed_in": "r²SCAN+U (U = 1.7 eV on Mn)", "starting_structure": "a calculated one from the Alexandria database"}, "ground_state": {"method": "r²SCAN+U", "program": "dft", "energy_above_hull_meV_per_atom": 50, "magnetic_order": "ferromagnetic", "kind_of_order_is_decided_in_this_method": false}, "notes_on_the_results": {"notes": ["In r²SCAN+U the crystal has no gap, or one of under 0.1 eV. Heat that electrons carry, which is most of a good metal's, is left out, and so is their scattering of phonons. In our test, InAs, InSb and black phosphorus, whose calculated gaps are under 0.1 eV, came within 13% of their measured conductivities. Cu, TiC and θ-TaN came within 15% of the lattice's part in published calculations that have that scattering, but W was 4 times as high. Al was about 2 to 3.5 times as high as published even without it. TiN, HfN, TaC and NbC, which were checked for their high values, were 4 to 9 times as high as published lattice parts.", "The conductivity would be 5% higher without four-phonon scattering, and 1% lower in the relaxation-time approximation.", "Our own correction for the longest sound waves, which phono3py's mesh samples poorly, gives 13% of the conductivity.", "The grains' walls are taken to scatter every phonon. The conductivity in grains includes 0.47 W/(m K) of tunnelling, which was calculated again with the walls' scattering added to the modes' widths. The values by axis within one grain include tunnelling.", "Tunnelling isn't calculated again for the mean values without four-phonon scattering and with one isotope of each element, but is held at 0.47 W/(m K).", "By the fitted force constants, the lowest optical mode at Γ is 82 cm⁻¹, moving the atoms mostly along b, with 59% of its kinetic energy on Pt, 23% on O and 17% on As; and the lowest mode of the waves that double the cell, at q = (0, 0, 1/2), is 44 cm⁻¹, with 49% of its kinetic energy on Pt, 23% on O and 19% on As. A mode can be low because its atoms are heavy, so these shares needn't show which atom is held most loosely.", "A separate calculation of its harmonic spectrum, by frozen waves, found no imaginary mode at its own wavevectors.", "The remaining notes are on the crystal's structure and ground state.", "The crystal's relaxation began in space group P-31c with 18 atoms in the primitive cell, and didn't keep that symmetry.", "The gap depends on the magnetic order: on the k-points of the final runs in r²SCAN+U, an order with opposed spins at +10.1 meV per Mn has a gap of about 0.3 eV, where the given order has none.", "The crystal comes out as a metal with its U, which suits insulators: a U favours moments, and an order of charges or orbitals that would open a gap can be missed."]}, "run_times": {"this_property": ["Drawing of randomly displaced supercells: 2 s on 4 vCPUs (AMD EPYC).", "r²SCAN+U single point, 82 runs (spin-polarised): from 41 s (54 atoms, 3×3×3 k-mesh) to 5.9 min (90 atoms, 48 k-points) on 16 vCPUs (AMD EPYC), summing to 2.3 h.", "phono3py and FourPhonon, phonon Boltzmann transport with three-phonon scattering and randomly sampled four-phonon processes, after a fit of force constants to given forces (18 atoms, 350 three-phonon q-points): 3.5 min on 16 vCPUs (Intel Xeon).", "Together these used 37 vCPU-hours."]}}